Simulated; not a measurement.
{"formula": "Ag8GeS6", "space_group": "Pna2_1", "property": "relaxed structure and ground state", "method": {"name": "AM05", "program": "VASP 6.6.1", "in_general": "The crystal is relaxed with density functional theory in VASP, a plane-wave PAW code, using AM05, a GGA functional, with spin. DFT starts from a learned potential's guess (PET-MAD or PET-OMat) where that lies near the starting structure, and from the starting structure too where the guess goes far. A few collinear magnetic orders are tried wherever a moment survives, and the relaxation keeps the starting symmetry unless such an order lowers it. All this is at 0 K, for perfectly ordered crystals, without zero-point energy, spin–orbit coupling, a Hubbard U or long-range dispersion forces. VASP gives the energies, forces and stresses, and our own optimiser moves the atoms and the cell, with the stress corrected for the finite cutoff."}, "structure": {"cell": {"a": 14.932, "b": 7.464, "c": 10.48}, "sites": [["Ag", "4a", 0.0147, 0.0271, 0.0162], ["Ag", "4a", 0.0642, 0.2413, 0.2364], ["Ag", "4a", 0.0648, 0.5799, 0.9156], ["Ag", "4a", 0.0894, 0.6198, 0.5934], ["Ag", "4a", 0.1296, 0.2914, 0.7661], ["Ag", "4a", 0.2264, 0.0186, 1], ["Ag", "4a", 0.2307, 0.8863, 0.5892], ["Ag", "4a", 0.2393, 0.6357, 0.8002], ["Ge", "4a", 0.1238, 0.7382, 0.2495], ["S", "4a", 0.0043, 0.7337, 0.1236], ["S", "4a", 0.1127, 0.8301, 0.7677], ["S", "4a", 0.121, 0.2781, 0.003], ["S", "4a", 0.1215, 0.5005, 0.3781], ["S", "4a", 0.1276, 0.9807, 0.3745], ["S", "4a", 0.2432, 0.732, 0.1239]], "relaxed_in": "AM05", "starting_structure": "a measured one from the Crystallography Open Database", "before_relaxation": {"space_group": "Pna2_1", "cell": {"a": 15.149, "b": 7.476, "c": 10.589}, "sites": [["Ag", "4a", 0.0169, 0.0104, 0], ["Ag", "4a", 0.0622, 0.2257, 0.2348], ["Ag", "4a", 0.0677, 0.5617, 0.9165], ["Ag", "4a", 0.0813, 0.5908, 0.5939], ["Ag", "4a", 0.127, 0.2231, 0.7741], ["Ag", "4a", 0.2237, 0, 0.9797], ["Ag", "4a", 0.2273, 0.8842, 0.5822], ["Ag", "4a", 0.2412, 0.6277, 0.8034], ["Ge", "4a", 0.1243, 0.7285, 0.2495], ["S", "4a", 0.0046, 0.73, 0.1295], ["S", "4a", 0.1136, 0.8131, 0.763], ["S", "4a", 0.1224, 0.2668, 0.009], ["S", "4a", 0.1225, 0.49, 0.3725], ["S", "4a", 0.1274, 0.9684, 0.3741], ["S", "4a", 0.2418, 0.7335, 0.1275]]}}, "values": {"volume_Å3_per_atom": 19.47, "density_g_per_cm3": 6.41, "band_gap_eV": 0.66, "least_direct_gap_eV": 0.66, "magnetic_order": "none"}, "measured": ["Measured at an unlisted temperature: a = 15.149 Å, b = 7.476 Å and c = 10.589 Å (Eulenberger, Monatshefte für Chemie - Chemical Monthly, 1977; COD 9009692). The relaxed volume is 2.6% smaller. In the measured cell, the relaxed fractional coordinates put the farthest atom 0.52 Å from its measured place. One Ag atom's 3 nearest Ag in the measured crystal lie at a mean of 3.10 Å, and in the relaxed one the same atoms lie at a mean of 2.92 Å. One Ag atom's 4 nearest S in the measured crystal lie at a mean of 2.66 Å, and in the relaxed one the same atoms lie at a mean of 2.72 Å. Either the calculation or the measurement may be at fault, since published coordinates are often much less sure than the cell."], "notes_on_the_results": {"notes": ["Relaxed Ag₈GeS₆: space group Pna2_1, 60 atoms in the primitive cell, 19.47 Å³ per atom, 6.41 g/cm³", "Neighbours: Ag1 has 5 S (3 at 2.46 to 2.59 and 2 at 3.33 to 3.42 Å) and 3 Ag (1 at 2.90, 1 at 3.16 and 1 at 3.17 Å). Ag2 has 4 S (1 at 2.58, 2 at 2.60 and 1 at 2.72 Å) and 4 Ag at 2.90 to 3.11 Å [AgS₄ tetrahedron, angles 97 to 119°]. Ag3 and Ag7 have 4 S at 2.52 to 2.87 Å and 3 Ag at 2.83 to 3.00 Å [AgS₄, with angles of 83 to 143°]. Ag4 has 3 S (1 at 2.43, 1 at 2.47 and 1 at 3.00 Å, the nearest two 153° apart) and 6 Ag at 2.90 to 3.16 Å [1 more S at 3.37 Å]. Ag5 has 3 S (1 at 2.45, 1 at 2.49 and 1 at 2.50 Å) and 3 Ag (1 at 2.83, 1 at 3.07 and 1 at 3.11 Å). Ag6 has 4 S (3 at 2.50 to 2.61 and 1 at 3.28 Å) and 3 Ag (1 at 2.97, 1 at 3.02 and 1 at 3.17 Å) [AgS₄, with angles of 91 to 136°]. Ag8 has 2 S at 2.41 and 2.43 Å (167° apart) and 5 Ag at 2.90 to 3.12 Å. Ge has 4 S (2 at 2.22, 1 at 2.23 and 1 at 2.24 Å) [GeS₄ tetrahedron]. S1 has 1 Ge at 2.22 Å and 4 Ag (3 at 2.47 to 2.62 and 1 at 3.00 Å). S2 has 9 Ag (5 at 2.41 to 2.72 and 4 at 3.28 to 3.45 Å). S3 has 6 Ag at 2.46 to 2.60 Å. S4 and S5 have 1 Ge at 2.23 to 2.24 Å and 4 Ag at 2.43 to 2.87 Å. S6 has 1 Ge at 2.22 Å and 3 Ag (1 at 2.45, 1 at 2.52 and 1 at 2.63 Å). The shortest Ag–Ge distance is 3.64 Å.", "DFT ends in this structure both from the starting structure and from a learned potential's guess.", "Elemental S couldn't be calculated in AM05, so there is no formation energy.", "Magnetism: no moments survive from a start with parallel spins.", "Band gap (AM05): 0.66 eV, direct, at Γ."]}, "run_times": {"this_calculation": ["The learned potential PET-MAD, first guess at the structure, which DFT may not use (60 atoms): 21 s on 4 vCPUs (AMD EPYC).", "VASP, AM05 single point, 5 runs (60 atoms): from 14 min (4 k-points, spin-polarised, light settings) to 39 min (32 k-points) on 32 vCPUs, summing to 1.9 h.", "The learned potential PET-OMat, finite-difference Hessian to precondition DFT's relaxation, 2 runs (60 atoms): 24 s each on 4 vCPUs (AMD EPYC).", "VASP, AM05 relaxation, 2 runs (60 atoms): 86 min (4 k-points, 10 steps) and 2.2 h (12 k-points, 9 steps) on 32 vCPUs.", "VASP, AM05 single point with band energies (60 atoms, 16 k-points, bands at 62 k-points): 1.9 h on 32 vCPUs (AMD EPYC).", "Together these used 239 vCPU-hours."]}}